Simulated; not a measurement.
{"formula": "AgZn3GaS5", "space_group": "P1", "property": "effective masses", "method": {"name": "r²SCAN without spin–orbit coupling or phonons, as the bare bands' conductivity masses, averaged over each edge's carriers at 300 K", "program": "The DFT code and BoltzTraP2 26.3.1", "known_error": "In our tests against HSE06 with spin–orbit coupling, r²SCAN's mean masses were 8% off for the electrons of 12 semiconductors and 13% off for the holes of nine, which were mostly too light."}, "notes": ["A carrier's mass is the harmonic mean over directions.", "The distance to the next band is the least at one k-point, among the states within 0.1 eV of the edge.", "The remaining notes are on the crystal's structure and ground state.", "r²SCAN puts Cu's and Ag's filled d levels too high, so such a compound's gap is typically 0.6 to 1.1 eV too narrow, and can close."], "values": {"electron_mass_mₑ": 0.21, "electron_masses_by_direction_mₑ": {"at 4° from a": 0.19, "at 5° from the normal to the ac plane": 0.22, "along c": 0.22}, "electron_density_of_states_mass_mₑ": 0.2, "effective_density_of_conduction_states_at_300_K_per_cm3": 2.2e+18, "conduction_bottom_at": "Γ", "distance_to_the_next_conduction_band_eV": 0.89, "hole_mass_mₑ": 1.7, "hole_masses_by_direction_mₑ": {"at 13° from b": 0.92, "at 13° from the normal to the bc plane": 2.0, "at 2° from the normal to the ab plane": 5.3}, "hole_density_of_states_mass_mₑ": 2.1, "effective_density_of_valence_states_at_300_K_per_cm3": 7.7e+19, "valence_top_at": "Γ", "distance_to_the_next_valence_band_eV": 0.02}, "structure": {"cell": {"a": 6.339, "b": 6.667, "c": 10.193, "alpha": 70.97, "beta": 90, "gamma": 89.96}, "sites": [["Ag", "1a", 0, 0, 0], ["Ag", "1a", 0.4981, 0.1329, 0.4015], ["Zn", "1a", 0.0056, 0.7866, 0.407], ["Zn", "1a", 0.0064, 0.4077, 0.1982], ["Zn", "1a", 0.497, 0.3434, 0.9973], ["Zn", "1a", 0.5087, 0.9243, 0.8072], ["Zn", "1a", 0.512, 0.5241, 0.6027], ["Zn", "1a", 1.0029, 0.596, 0.8029], ["Ga", "1a", 0.0052, 0.1915, 0.6002], ["Ga", "1a", 0.5057, 0.7268, 0.2027], ["S", "1a", 0.1007, 0.1283, 0.4016], ["S", "1a", 0.1356, 0.5154, 0.6051], ["S", "1a", 0.1349, 0.3567, 1.0011], ["S", "1a", 0.1393, 0.9303, 0.784], ["S", "1a", 0.1457, 0.7206, 0.2161], ["S", "1a", 0.6025, 0.9985, 0.0085], ["S", "1a", 0.6338, 0.6, 0.7976], ["S", "1a", 0.6369, 0.7737, 0.4], ["S", "1a", 0.6377, 0.4181, 0.1877], ["S", "1a", 0.6456, 0.1926, 0.6179]], "relaxed_in": "r²SCAN", "starting_structure": "a calculated one from the Materials Project"}, "ground_state": {"method": "r²SCAN", "program": "dft", "energy_above_hull_meV_per_atom": 13, "magnetic_order": "none"}, "run_times": {"this_property": ["r²SCAN single point with band energies, 5 runs (20 atoms, 24 k-points): from 22 s (bands at 76 k-points) to 75 s (bands at 320 k-points) on 16 vCPUs (AMD EPYC), summing to 4.2 min.", "r²SCAN single point with band energies (20 atoms, 24 k-points, bands at 1 k-point): 18 s on 4 vCPUs (AMD EPYC).", "BoltzTraP2, band interpolation and Boltzmann transport (20 atoms, 5 bands, 601 irreducible k-points): 8 s on 4 vCPUs (AMD EPYC).", "Together these used 68 vCPU-minutes."]}}